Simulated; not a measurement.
{"material": "Pt₃Si on 6H-SiC(000-1)", "family": "contacts to silicon carbide", "design": {"semiconductor": "6H-SiC", "face": "(000-1)", "contact": "Pt3Si"}, "name": "Pt₃Si on 6H-SiC(000-1)", "semiconductor": "6H-SiC", "semiconductor_face": "(000-1)", "contact": "Pt3Si", "contact_structure": "cementite type", "contact_space_group": "Pnma", "spin": "none, so any magnetic order is left out", "terminating_element": null, "segregated_element": null, "method": "Periodic cells of alternating semiconductor and contact, each with two interfaces and its own orientation of the contact, which takes the strain. The learned potential PET-MAD chose each cell's endings and arrangement. Our DFT code then relaxed all but the semiconductor's middle in r²SCAN (PAW, 480 eV). A barrier joins r²SCAN's Fermi level to the bulk's HSE06 band edges through the electrostatic potential in that middle, with spin–orbit coupling in the valence edge. It is the named face's, and the interface energy is the mean of that face's and the opposite one's. The interface energy is against the bulk semiconductor and the strained contact, whose strain energy is the learned potential's, at the chemical potentials given, which are in the middle of any range that is left free, and against the pure element for any added atoms. That with no reservoir has each cell at the potentials that favour it least, of those that the two crystals allow. A relaxation has settled once its forces are under 0.12 eV/Å and the next step promises under 0.03 eV, or once they are under 0.35 eV/Å and two steps have gained under 0.03 eV.", "check_against_measurements": {"summary": "This method failed its comparison with measurements on such contacts. Against 8 published barriers of cleanly laid or reacted contacts on bare 6H-SiC, it was 0.39 eV off (root mean square), and 0.18 eV too high on average. Seven more, on oxygen-covered 3C-SiC, were 0.71 eV too low. Over all 15, the difference between two contacts was 0.51 eV off, which is worse than the 0.41 eV of predicting none, and had the right sign in only 12 of 23 pairs that differ by 0.2 eV or more. Most compounds, and interface energies, are unchecked. The calculated gaps are 0.11 to 0.14 eV under the measured ones in Hara's thesis (Kyoto University). So these values are this method's, and aren't known to be a real contact's.", "properties": {}}, "notes": ["on this polar face the barrier is rough, as the potential's slope in the semiconductor's middle is followed in a straight line to the face", "every interface is clean and at 0 K; the search lets the outer 3 to 4 Å of each crystal mix, which for a reactive metal can take up most or all of the contact, as that may be only 11 Å thick", "the search is short and can miss the lowest arrangement, and the barriers have no image lowering or band bending", "the k-mesh is shifted to leave out the zone's centre, so states at a band's very edge aren't sampled; a negative barrier means that the Fermi level lies in the band, and its size is rough", "VASP supplied the band edges' small steps from the k-mesh to the true extrema, and the spin–orbit shift", "the search could add or remove outer atoms, so the element that meets the contact needn't be the one that usually ends this face"], "electron_barrier_eV": 0.7, "hole_barrier_eV": 2.21, "hse06_band_gap_eV": 2.91, "interface_energy_J_per_m2": 0.44, "interface_energy_with_no_reservoir_J_per_m2": 0.75, "values_are": "means over the cells", "cells_without_a_result": 0, "barrier_standard_error_eV": 0.19, "barrier_standard_error_is": "from the 0.27 eV by which such a contact's cells usually scatter", "chemical_potentials_against_the_elements_eV": {"Si": -0.36, "C": -0.36, "Pt": -0.59}, "cells": [{"contact_face": "(110)", "contact_strains_percent": [-2.3, -3.8], "area_angstrom2": 49.2, "formula": "C48Pt41Si67", "electron_barrier_eV": 0.77, "hole_barrier_eV": 2.14, "interface_energy_J_per_m2": 0.44, "rough_electron_barrier_at_the_opposite_face_eV": 1.57, "k_mesh": [6, 4, 1], "largest_force_eV_per_angstrom": 0.079, "relaxation_settled": true, "thickest_mixed_layer_angstrom": 0.0, "contact_atoms": 54, "contact_atoms_over_3.6_angstrom_from_the_semiconductors": 40, "structure_from_the_learned_potential": {"lattice_angstrom": [[4.615, 2.664, 0.0], [-4.615, 7.993, 0.0], [-0.263, 0.889, 38.452]], "species": ["Pt", "Pt", "Pt", "Pt", "Pt", "Si", "Si", "Si", "Pt", "Pt", "Pt", "Pt", "Pt", "Pt", "Si", "Si", "Si", "Si", "Si", "Si", "C", "C", "C", "C", "C", "C", "Si", "Si", "Si", "Si", "Si", "Si", "C", "C", "C", "C", "C", "C", "Si", "Si", "Si", "Si", "Si", "Si", "C", "C", "C", "C", "C", "C", "Si", "Si", "Si", "Si", "Si", "Si", "C", "C", "C", "C", "C", "C", "Si", "Si", "Si", "Si", "Si", "Si", "C", "C", "C", "C", "C", "C", "Si", "Si", "Si", "Si", "Si", "Si", "C", "C", "C", "C", "C", "C", "Si", "Si", "Si", "Si", "Si", "Si", "C", "C", "C", "C", "C", "C", "Si", "Si", "Si", "Si", "Si", "Si", "C", "C", "C", "C", "C", "C", "Si", "Si", "Si", "Si", "Si", "Si", "Pt", "Pt", "Pt", "Pt", "Pt", "Pt", "Si", "Pt", "Pt", "Pt", "Pt", "Si", "Pt", "Si", "Pt", "Si", "Pt", "Pt", "Pt", "Pt", "Si", "Pt", "Pt", "Si", "Pt", "Pt", "Pt", "Pt", "Si", "Pt", "Pt", "Si", "Pt", "Pt", "Pt", "Pt", "Si", "Pt", "Pt", "Si"], "cartesian_positions_angstrom": [[-1.221, 7.651, -15.262], [-0.299, 10.253, -15.303], [-3.052, 5.483, -15.255], [-0.374, 5.009, -15.195], [1.826, 3.405, -15.08], [1.5, 0.996, -14.846], [-1.479, 6.164, -13.281], [3.047, 3.603, -13.071], [-3.462, 7.324, -12.775], [-1.489, 9.298, -12.735], [0.438, 7.37, -12.711], [0.412, 2.059, -12.77], [-1.558, 3.927, -12.691], [1.055, 4.722, -12.662], [-3.099, 7.123, -10.441], [0.041, 7.122, -10.415], [-1.536, 9.734, -10.414], [-1.544, 4.396, -10.391], [0.036, 1.795, -10.413], [1.5, 4.48, -10.387], [-1.535, 6.215, -9.839], [3.075, 3.559, -9.834], [0.005, 8.888, -9.74], [-3.076, 8.881, -9.743], [0.0, 3.549, -9.722], [1.536, 6.225, -9.7], [-1.539, 6.218, -7.909], [3.078, 3.556, -7.905], [0.003, 8.884, -7.868], [-3.075, 8.882, -7.867], [0.0, 3.552, -7.851], [1.538, 6.221, -7.842], [-1.536, 7.988, -7.254], [4.61, 2.67, -7.252], [1.548, 2.668, -7.249], [-3.07, 5.338, -7.242], [-0.009, 5.334, -7.242], [3.077, 5.322, -7.24], [-3.073, 5.335, -5.351], [-1.538, 7.99, -5.357], [-1.536, 2.66, -5.35], [-0.005, 5.333, -5.35], [-0.003, 0.003, -5.356], [1.545, 2.666, -5.354], [-0.001, 8.883, -4.721], [1.538, 0.888, -4.722], [1.539, 6.218, -4.72], [-1.539, 6.219, -4.712], [3.078, 3.552, -4.714], [0.003, 3.553, -4.72], [0.0, 8.882, -2.831], [1.538, 0.888, -2.831], [1.538, 6.217, -2.831], [-1.538, 6.217, -2.831], [3.077, 3.553, -2.831], [0.0, 3.553, -2.831], [-1.538, 9.77, -2.204], [0.0, 1.776, -2.204], [0.0, 7.105, -2.204], [-3.077, 7.105, -2.204], [1.538, 4.441, -2.204], [-1.538, 4.441, -2.204], [-1.538, 9.77, -0.317], [0.0, 1.776, -0.317], [0.0, 7.105, -0.317], [-3.077, 7.105, -0.317], [1.538, 4.441, -0.317], [-1.538, 4.441, -0.317], [-3.077, 5.329, 0.307], [-1.538, 7.993, 0.307], [-1.538, 2.664, 0.307], [0.0, 5.329, 0.307], [0.0, 0.0, 0.307], [1.538, 2.664, 0.307], [-3.077, 5.329, 2.2], [-1.538, 7.993, 2.2], [-1.538, 2.664, 2.2], [0.0, 5.329, 2.2], [0.0, 0.0, 2.2], [1.538, 2.664, 2.2], [-1.538, 9.77, 2.831], [0.0, 1.776, 2.831], [0.0, 7.105, 2.831], [-3.077, 7.105, 2.831], [1.538, 4.441, 2.831], [-1.538, 4.441, 2.831], [-1.537, 9.764, 4.712], [0.005, 1.778, 4.711], [0.001, 7.104, 4.715], [-3.08, 7.104, 4.713], [1.534, 4.442, 4.713], [-1.542, 4.433, 4.712], [0.001, 8.879, 5.362], [1.54, 0.886, 5.359], [1.534, 6.216, 5.369], [-1.541, 6.209, 5.329], [3.079, 3.552, 5.321], [-0.002, 3.553, 5.359], [3.076, 3.556, 7.182], [-1.541, 6.206, 7.194], [1.544, 0.886, 7.248], [0.001, 8.878, 7.251], [-0.002, 3.551, 7.247], [1.532, 6.216, 7.262], [-1.534, 7.969, 7.846], [1.547, 2.672, 7.847], [-0.008, 0.005, 7.853], [-1.541, 2.657, 7.858], [-0.012, 5.325, 7.88], [-3.073, 5.331, 7.889], [-1.519, 7.623, 9.694], [1.822, 2.867, 9.69], [4.323, 2.845, 9.697], [3.069, 4.999, 9.714], [-2.806, 5.506, 9.756], [-0.287, 5.508, 9.743], [-1.57, 9.424, 11.089], [0.285, 1.967, 11.134], [-3.383, 7.308, 11.222], [-1.54, 4.137, 11.21], [1.264, 4.624, 11.213], [0.287, 7.288, 11.294], [0.003, 8.929, 13.191], [2.502, 2.206, 13.668], [0.03, 3.442, 13.485], [0.375, 0.572, 13.634], [-1.662, 7.33, 13.516], [-1.705, 4.994, 13.634], [1.059, 6.067, 13.808], [2.915, 4.54, 13.967], [-3.407, 6.028, 15.223], [-2.805, 8.595, 15.589], [-0.138, 2.033, 16.027], [3.602, 2.06, 16.196], [-1.012, 4.676, 15.902], [1.677, 4.211, 16.006], [1.387, 6.53, 16.423], [-0.965, 7.324, 16.55], [-3.483, 8.112, 17.852], [3.343, 3.653, 17.966], [-1.541, 3.31, 18.352], [1.191, 2.81, 18.444], [1.2, 8.062, 18.29], [0.281, 5.461, 18.41], [-1.605, 6.853, 18.844], [-1.148, 9.339, 19.019], [-0.419, 1.262, 20.208], [0.001, 3.709, 20.37], [-1.848, 5.145, 20.712], [1.811, 5.2, 20.746], [-2.746, 7.787, 20.749], [-0.015, 7.317, 20.796], [-0.277, 9.635, 21.256], [1.94, 2.459, 21.31], [-0.844, 3.2, 22.673], [1.514, 6.747, 22.704]]}, "structure_relaxed_in_r2scan": {"lattice_angstrom": [[4.615, 2.664, 0.0], [-4.615, 7.993, 0.0], [-0.168, 0.789, 38.433]], "species": ["Pt", "Pt", "Pt", "Pt", "Pt", "Si", "Si", "Si", "Pt", "Pt", "Pt", "Pt", "Pt", "Pt", "Si", "Si", "Si", "Si", "Si", "Si", "C", "C", "C", "C", "C", "C", "Si", "Si", "Si", "Si", "Si", "Si", "C", "C", "C", "C", "C", "C", "Si", "Si", "Si", "Si", "Si", "Si", "C", "C", "C", "C", "C", "C", "Si", "Si", "Si", "Si", "Si", "Si", "C", "C", "C", "C", "C", "C", "Si", "Si", "Si", "Si", "Si", "Si", "C", "C", "C", "C", "C", "C", "Si", "Si", "Si", "Si", "Si", "Si", "C", "C", "C", "C", "C", "C", "Si", "Si", "Si", "Si", "Si", "Si", "C", "C", "C", "C", "C", "C", "Si", "Si", "Si", "Si", "Si", "Si", "C", "C", "C", "C", "C", "C", "Si", "Si", "Si", "Si", "Si", "Si", "Pt", "Pt", "Pt", "Pt", "Pt", "Pt", "Si", "Pt", "Pt", "Pt", "Pt", "Si", "Pt", "Si", "Pt", "Si", "Pt", "Pt", "Pt", "Pt", "Si", "Pt", "Pt", "Si", "Pt", "Pt", "Pt", "Pt", "Si", "Pt", "Pt", "Si", "Pt", "Pt", "Pt", "Pt", "Si", "Pt", "Pt", "Si"], "cartesian_positions_angstrom": [[-1.179, 7.65, -15.23], [-0.319, 10.281, -15.296], [-3.06, 5.525, -15.276], [-0.404, 4.987, -15.19], [1.767, 3.374, -15.08], [1.521, 0.972, -14.851], [-1.454, 6.121, -13.245], [3.027, 3.606, -13.07], [-3.435, 7.287, -12.79], [-1.481, 9.307, -12.755], [0.443, 7.359, -12.704], [0.402, 2.039, -12.787], [-1.555, 3.892, -12.646], [1.039, 4.708, -12.654], [-3.102, 7.122, -10.444], [0.042, 7.125, -10.411], [-1.534, 9.733, -10.426], [-1.539, 4.404, -10.372], [0.039, 1.799, -10.424], [1.5, 4.476, -10.38], [-1.533, 6.22, -9.838], [3.081, 3.558, -9.839], [0.006, 8.887, -9.733], [-3.073, 8.88, -9.75], [0.002, 3.549, -9.711], [1.541, 6.226, -9.695], [-1.537, 6.221, -7.906], [3.082, 3.555, -7.908], [0.005, 8.886, -7.865], [-3.074, 8.882, -7.873], [0.002, 3.551, -7.846], [1.54, 6.222, -7.838], [-1.536, 7.99, -7.25], [4.614, 2.672, -7.248], [1.551, 2.667, -7.246], [-3.068, 5.34, -7.237], [-0.007, 5.334, -7.236], [3.078, 5.321, -7.234], [-3.071, 5.336, -5.35], [-1.537, 7.992, -5.357], [-1.537, 2.659, -5.348], [-0.004, 5.333, -5.349], [-0.001, 0.005, -5.356], [1.546, 2.666, -5.355], [0.0, 8.884, -4.718], [1.54, 0.889, -4.718], [1.54, 6.219, -4.716], [-1.537, 6.221, -4.71], [3.078, 3.552, -4.71], [0.003, 3.553, -4.717], [0.0, 8.882, -2.831], [1.538, 0.888, -2.831], [1.538, 6.217, -2.831], [-1.538, 6.217, -2.831], [3.077, 3.553, -2.831], [0.0, 3.553, -2.831], [-1.538, 9.77, -2.204], [0.0, 1.776, -2.204], [0.0, 7.105, -2.204], [-3.077, 7.105, -2.204], [1.538, 4.441, -2.204], [-1.538, 4.441, -2.204], [-1.538, 9.77, -0.317], [0.0, 1.776, -0.317], [0.0, 7.105, -0.317], [-3.077, 7.105, -0.317], [1.538, 4.441, -0.317], [-1.538, 4.441, -0.317], [-3.077, 5.329, 0.307], [-1.538, 7.993, 0.307], [-1.538, 2.664, 0.307], [0.0, 5.329, 0.307], [0.0, 0.0, 0.307], [1.538, 2.664, 0.307], [-3.077, 5.329, 2.2], [-1.538, 7.993, 2.2], [-1.538, 2.664, 2.2], [0.0, 5.329, 2.2], [0.0, 0.0, 2.2], [1.538, 2.664, 2.2], [-1.538, 9.77, 2.831], [0.0, 1.776, 2.831], [0.0, 7.105, 2.831], [-3.077, 7.105, 2.831], [1.538, 4.441, 2.831], [-1.538, 4.441, 2.831], [-1.537, 9.765, 4.716], [0.005, 1.779, 4.716], [0.002, 7.106, 4.718], [-3.08, 7.106, 4.716], [1.533, 4.443, 4.718], [-1.541, 4.433, 4.717], [0.002, 8.881, 5.358], [1.54, 0.888, 5.357], [1.534, 6.217, 5.367], [-1.54, 6.21, 5.324], [3.078, 3.553, 5.32], [-0.002, 3.553, 5.359], [3.076, 3.555, 7.186], [-1.542, 6.203, 7.192], [1.539, 0.886, 7.252], [-0.0, 8.879, 7.253], [-0.005, 3.551, 7.256], [1.532, 6.214, 7.269], [-1.537, 7.97, 7.838], [1.546, 2.673, 7.847], [-0.009, 0.005, 7.852], [-1.542, 2.652, 7.862], [-0.015, 5.326, 7.881], [-3.075, 5.332, 7.879], [-1.528, 7.602, 9.677], [1.826, 2.87, 9.695], [4.305, 2.843, 9.699], [3.075, 4.998, 9.722], [-2.813, 5.505, 9.75], [-0.292, 5.491, 9.75], [-1.577, 9.39, 11.089], [0.304, 1.96, 11.147], [-3.398, 7.307, 11.226], [-1.551, 4.136, 11.218], [1.273, 4.63, 11.209], [0.265, 7.286, 11.278], [-0.04, 8.923, 13.149], [2.423, 2.237, 13.638], [-0.029, 3.432, 13.484], [0.317, 0.535, 13.685], [-1.689, 7.316, 13.476], [-1.764, 4.97, 13.663], [1.015, 6.024, 13.784], [2.877, 4.536, 13.988], [-3.421, 6.041, 15.174], [-2.795, 8.632, 15.554], [-0.139, 2.103, 16.025], [3.583, 2.114, 16.167], [-0.989, 4.77, 15.934], [1.683, 4.276, 16.045], [1.42, 6.588, 16.41], [-0.934, 7.404, 16.566], [-3.485, 8.107, 17.802], [3.362, 3.702, 17.959], [-1.524, 3.362, 18.373], [1.209, 2.825, 18.429], [1.192, 8.081, 18.304], [0.307, 5.493, 18.448], [-1.61, 6.852, 18.822], [-1.151, 9.363, 18.983], [-0.351, 1.267, 20.191], [0.016, 3.698, 20.386], [-1.844, 5.133, 20.699], [1.842, 5.155, 20.742], [-2.707, 7.785, 20.739], [-0.003, 7.291, 20.803], [-0.229, 9.613, 21.207], [2.022, 2.434, 21.278], [-0.846, 3.11, 22.7], [1.537, 6.682, 22.678]]}}, {"contact_face": "(011)", "contact_strains_percent": [-1.6, -5.8], "area_angstrom2": 49.2, "formula": "C48Pt44Si68", "electron_barrier_eV": 0.63, "hole_barrier_eV": 2.28, "interface_energy_J_per_m2": 0.45, "rough_electron_barrier_at_the_opposite_face_eV": 1.55, "k_mesh": [6, 4, 1], "largest_force_eV_per_angstrom": 0.114, "relaxation_settled": true, "thickest_mixed_layer_angstrom": 0.0, "contact_atoms": 58, "contact_atoms_over_3.6_angstrom_from_the_semiconductors": 43, "structure_from_the_learned_potential": {"lattice_angstrom": [[4.615, 2.664, 0.0], [-4.615, 7.993, 0.0], [0.478, 1.37, 39.973]], "species": ["Pt", "Pt", "Pt", "Pt", "Si", "Si", "Si", "Si", "Pt", "Pt", "Pt", "Pt", "Pt", "Pt", "Si", "Si", "Si", "Si", "Si", "Si", "C", "C", "C", "C", "C", "C", "Si", "Si", "Si", "Si", "Si", "Si", "C", "C", "C", "C", "C", "C", "Si", "Si", "Si", "Si", "Si", "Si", "C", "C", "C", "C", "C", "C", "Si", "Si", "Si", "Si", "Si", "Si", "C", "C", "C", "C", "C", "C", "Si", "Si", "Si", "Si", "Si", "Si", "C", "C", "C", "C", "C", "C", "Si", "Si", "Si", "Si", "Si", "Si", "C", "C", "C", "C", "C", "C", "Si", "Si", "Si", "Si", "Si", "Si", "C", "C", "C", "C", "C", "C", "Si", "Si", "Si", "Si", "Si", "Si", "C", "C", "C", "C", "C", "C", "Si", "Si", "Si", "Si", "Si", "Si", "Pt", "Pt", "Pt", "Pt", "Pt", "Pt", "Si", "Pt", "Si", "Pt", "Pt", "Pt", "Pt", "Si", "Pt", "Si", "Pt", "Pt", "Pt", "Pt", "Pt", "Pt", "Si", "Si", "Pt", "Pt", "Pt", "Pt", "Si", "Si", "Pt", "Pt", "Pt", "Pt", "Pt", "Pt", "Pt", "Pt", "Si", "Si", "Pt", "Pt", "Pt", "Pt"], "cartesian_positions_angstrom": [[1.613, 4.996, -15.416], [-1.49, 8.545, -15.28], [1.177, 7.753, -15.143], [0.923, 2.294, -15.124], [-1.396, 6.256, -14.87], [3.455, 3.684, -14.853], [1.593, 0.926, -13.236], [1.538, 6.209, -13.252], [-0.41, 7.398, -12.77], [-1.095, 4.666, -12.758], [-3.071, 6.646, -12.75], [-1.057, 10.034, -12.745], [1.552, 3.952, -12.719], [-0.385, 2.062, -12.667], [-0.033, 7.122, -10.435], [-3.069, 7.08, -10.426], [-1.501, 4.456, -10.418], [1.542, 4.394, -10.418], [3.115, 1.809, -10.406], [-0.042, 1.797, -10.365], [1.538, 6.215, -9.846], [1.543, 0.894, -9.83], [-1.536, 6.219, -9.744], [0.006, 8.884, -9.743], [-0.001, 3.561, -9.714], [3.071, 3.551, -9.706], [1.539, 6.219, -7.914], [-3.074, 8.883, -7.901], [-1.536, 6.219, -7.868], [0.004, 8.883, -7.867], [-0.002, 3.557, -7.848], [3.074, 3.552, -7.844], [1.541, 7.987, -7.254], [-1.541, 7.999, -7.252], [0.007, 5.338, -7.248], [-4.606, 7.996, -7.246], [3.067, 5.335, -7.244], [1.536, 2.656, -7.239], [-3.074, 5.325, -5.358], [-1.54, 7.996, -5.356], [-1.543, 2.669, -5.352], [0.005, 5.334, -5.354], [0.006, 0.002, -5.353], [1.538, 2.66, -5.348], [0.002, 8.881, -4.722], [1.54, 0.887, -4.713], [1.538, 6.219, -4.714], [-1.538, 6.218, -4.722], [3.078, 3.553, -4.72], [-0.0, 3.555, -4.72], [0.0, 8.882, -2.831], [1.538, 0.888, -2.831], [1.538, 6.217, -2.831], [-1.538, 6.217, -2.831], [3.077, 3.553, -2.831], [0.0, 3.553, -2.831], [-1.538, 9.77, -2.204], [0.0, 1.776, -2.204], [0.0, 7.105, -2.204], [-3.077, 7.105, -2.204], [1.538, 4.441, -2.204], [-1.538, 4.441, -2.204], [-1.538, 9.77, -0.317], [0.0, 1.776, -0.317], [0.0, 7.105, -0.317], [-3.077, 7.105, -0.317], [1.538, 4.441, -0.317], [-1.538, 4.441, -0.317], [-3.077, 5.329, 0.307], [-1.538, 7.993, 0.307], [-1.538, 2.664, 0.307], [0.0, 5.329, 0.307], [0.0, 0.0, 0.307], [1.538, 2.664, 0.307], [-3.077, 5.329, 2.2], [-1.538, 7.993, 2.2], [-1.538, 2.664, 2.2], [0.0, 5.329, 2.2], [0.0, 0.0, 2.2], [1.538, 2.664, 2.2], [-1.538, 9.77, 2.831], [0.0, 1.776, 2.831], [0.0, 7.105, 2.831], [-3.077, 7.105, 2.831], [1.538, 4.441, 2.831], [-1.538, 4.441, 2.831], [-1.54, 9.768, 4.714], [-0.003, 1.778, 4.716], [0.0, 7.102, 4.712], [-3.075, 7.1, 4.714], [1.537, 4.438, 4.713], [-1.532, 4.442, 4.714], [0.0, 8.875, 5.343], [1.533, 0.882, 5.34], [1.545, 6.216, 5.332], [-1.535, 6.216, 5.361], [3.074, 3.554, 5.351], [0.0, 3.553, 5.365], [1.552, 6.219, 7.204], [-3.092, 8.869, 7.218], [-0.006, 8.87, 7.222], [-1.531, 6.22, 7.254], [3.066, 3.552, 7.235], [0.004, 3.557, 7.261], [-3.075, 5.323, 7.854], [-1.547, 7.995, 7.861], [0.024, 5.347, 7.862], [1.534, 2.648, 7.856], [4.596, 2.647, 7.852], [-1.538, 2.667, 7.885], [1.546, 7.81, 9.725], [0.321, 5.535, 9.718], [-1.679, 8.295, 9.719], [4.356, 2.496, 9.708], [1.706, 2.382, 9.712], [2.962, 5.441, 9.774], [-3.18, 7.064, 11.082], [-1.277, 4.65, 11.1], [-0.072, 1.656, 11.083], [-0.218, 7.367, 11.277], [1.627, 4.136, 11.219], [-2.34, 8.687, 13.195], [0.974, 8.351, 13.323], [1.613, 6.071, 13.191], [2.088, 3.039, 13.331], [-0.202, 10.384, 13.291], [-1.343, 6.106, 13.49], [-0.201, 3.386, 13.394], [3.171, 4.274, 15.076], [0.423, 5.081, 14.988], [0.241, 7.446, 15.388], [0.855, 0.716, 15.19], [-1.655, 4.3, 15.747], [3.06, 1.56, 15.686], [-3.391, 7.051, 16.824], [1.082, 4.394, 17.096], [-0.999, 6.101, 17.754], [0.71, 1.715, 17.38], [-1.421, 2.677, 17.524], [-0.629, 8.439, 17.57], [3.185, 2.806, 18.149], [1.497, 7.097, 18.135], [-2.26, 8.188, 19.316], [-0.399, 3.776, 19.386], [-2.165, 5.64, 19.94], [1.761, 2.533, 20.003], [0.263, 9.16, 19.853], [2.056, 4.864, 19.935], [-0.083, 1.142, 20.392], [-0.05, 6.524, 20.436], [-1.776, 4.211, 21.836], [2.785, 1.508, 21.914], [0.725, 3.243, 22.143], [-2.29, 6.851, 22.112], [0.242, -0.188, 22.344], [0.966, 5.544, 22.341], [0.183, 7.868, 22.9], [3.22, 4.278, 22.877], [-0.511, 5.442, 24.232], [1.071, 1.035, 24.234]]}, "structure_relaxed_in_r2scan": {"lattice_angstrom": [[4.615, 2.664, 0.0], [-4.615, 7.993, 0.0], [0.431, 1.484, 40.008]], "species": ["Pt", "Pt", "Pt", "Pt", "Si", "Si", "Si", "Si", "Pt", "Pt", "Pt", "Pt", "Pt", "Pt", "Si", "Si", "Si", "Si", "Si", "Si", "C", "C", "C", "C", "C", "C", "Si", "Si", "Si", "Si", "Si", "Si", "C", "C", "C", "C", "C", "C", "Si", "Si", "Si", "Si", "Si", "Si", "C", "C", "C", "C", "C", "C", "Si", "Si", "Si", "Si", "Si", "Si", "C", "C", "C", "C", "C", "C", "Si", "Si", "Si", "Si", "Si", "Si", "C", "C", "C", "C", "C", "C", "Si", "Si", "Si", "Si", "Si", "Si", "C", "C", "C", "C", "C", "C", "Si", "Si", "Si", "Si", "Si", "Si", "C", "C", "C", "C", "C", "C", "Si", "Si", "Si", "Si", "Si", "Si", "C", "C", "C", "C", "C", "C", "Si", "Si", "Si", "Si", "Si", "Si", "Pt", "Pt", "Pt", "Pt", "Pt", "Pt", "Si", "Pt", "Si", "Pt", "Pt", "Pt", "Pt", "Si", "Pt", "Si", "Pt", "Pt", "Pt", "Pt", "Pt", "Pt", "Si", "Si", "Pt", "Pt", "Pt", "Pt", "Si", "Si", "Pt", "Pt", "Pt", "Pt", "Pt", "Pt", "Pt", "Pt", "Si", "Si", "Pt", "Pt", "Pt", "Pt"], "cartesian_positions_angstrom": [[1.633, 4.969, -15.426], [-1.511, 8.532, -15.224], [1.175, 7.742, -15.124], [0.866, 2.272, -15.144], [-1.371, 6.227, -14.894], [3.453, 3.624, -14.86], [1.571, 0.943, -13.209], [1.532, 6.193, -13.233], [-0.402, 7.404, -12.757], [-1.122, 4.675, -12.756], [-3.082, 6.667, -12.743], [-1.074, 10.036, -12.744], [1.533, 3.95, -12.708], [-0.398, 2.076, -12.653], [-0.037, 7.122, -10.425], [-3.074, 7.08, -10.421], [-1.508, 4.452, -10.417], [1.539, 4.394, -10.404], [3.111, 1.805, -10.407], [-0.042, 1.797, -10.359], [1.534, 6.214, -9.84], [1.54, 0.893, -9.826], [-1.541, 6.214, -9.743], [0.006, 8.885, -9.732], [-0.004, 3.56, -9.704], [3.072, 3.548, -9.705], [1.54, 6.216, -7.908], [-3.073, 8.884, -7.898], [-1.541, 6.214, -7.866], [0.001, 8.883, -7.86], [-0.001, 3.558, -7.843], [3.075, 3.552, -7.843], [1.536, 7.984, -7.245], [-1.542, 7.994, -7.245], [0.006, 5.34, -7.241], [-4.606, 7.998, -7.24], [3.07, 5.334, -7.235], [1.537, 2.658, -7.233], [-3.078, 5.324, -5.353], [-1.542, 7.994, -5.353], [-1.542, 2.668, -5.348], [0.003, 5.336, -5.351], [0.006, 0.002, -5.35], [1.538, 2.66, -5.347], [-0.002, 8.882, -4.718], [1.54, 0.888, -4.71], [1.539, 6.218, -4.71], [-1.541, 6.216, -4.717], [3.078, 3.553, -4.716], [0.001, 3.556, -4.716], [0.0, 8.882, -2.831], [1.538, 0.888, -2.831], [1.538, 6.217, -2.831], [-1.538, 6.217, -2.831], [3.077, 3.553, -2.831], [0.0, 3.553, -2.831], [-1.538, 9.77, -2.204], [0.0, 1.776, -2.204], [0.0, 7.105, -2.204], [-3.077, 7.105, -2.204], [1.538, 4.441, -2.204], [-1.538, 4.441, -2.204], [-1.538, 9.77, -0.317], [0.0, 1.776, -0.317], [0.0, 7.105, -0.317], [-3.077, 7.105, -0.317], [1.538, 4.441, -0.317], [-1.538, 4.441, -0.317], [-3.077, 5.329, 0.307], [-1.538, 7.993, 0.307], [-1.538, 2.664, 0.307], [0.0, 5.329, 0.307], [0.0, 0.0, 0.307], [1.538, 2.664, 0.307], [-3.077, 5.329, 2.2], [-1.538, 7.993, 2.2], [-1.538, 2.664, 2.2], [0.0, 5.329, 2.2], [0.0, 0.0, 2.2], [1.538, 2.664, 2.2], [-1.538, 9.77, 2.831], [0.0, 1.776, 2.831], [0.0, 7.105, 2.831], [-3.077, 7.105, 2.831], [1.538, 4.441, 2.831], [-1.538, 4.441, 2.831], [-1.539, 9.766, 4.712], [0.001, 1.775, 4.716], [-0.001, 7.097, 4.715], [-3.077, 7.097, 4.716], [1.535, 4.438, 4.712], [-1.531, 4.441, 4.72], [-0.003, 8.872, 5.346], [1.538, 0.88, 5.339], [1.545, 6.214, 5.336], [-1.537, 6.214, 5.364], [3.074, 3.553, 5.339], [0.005, 3.549, 5.364], [1.549, 6.215, 7.21], [-3.082, 8.872, 7.217], [-0.007, 8.872, 7.225], [-1.53, 6.212, 7.265], [3.075, 3.549, 7.217], [0.016, 3.553, 7.263], [-3.083, 5.318, 7.861], [-1.547, 7.99, 7.864], [0.029, 5.338, 7.883], [1.552, 2.648, 7.856], [4.604, 2.656, 7.838], [-1.531, 2.659, 7.866], [1.502, 7.866, 9.727], [0.259, 5.471, 9.763], [-1.711, 8.25, 9.734], [4.38, 2.563, 9.704], [1.77, 2.404, 9.718], [3.003, 5.405, 9.736], [-3.213, 7.079, 11.098], [-1.382, 4.574, 11.074], [-0.016, 1.723, 11.083], [-0.216, 7.327, 11.256], [1.708, 4.18, 11.222], [-2.286, 8.682, 13.208], [0.858, 8.369, 13.318], [1.555, 6.082, 13.214], [2.03, 3.009, 13.361], [-0.222, 10.469, 13.261], [-1.441, 6.095, 13.482], [-0.236, 3.473, 13.365], [3.139, 4.312, 15.033], [0.379, 5.084, 15.016], [0.172, 7.444, 15.375], [0.869, 0.696, 15.144], [-1.709, 4.338, 15.762], [3.044, 1.601, 15.726], [-3.381, 7.022, 16.769], [1.092, 4.393, 17.104], [-0.984, 6.148, 17.739], [0.666, 1.7, 17.269], [-1.432, 2.701, 17.522], [-0.609, 8.478, 17.6], [3.14, 2.838, 18.174], [1.514, 7.103, 18.2], [-2.328, 8.268, 19.256], [-0.466, 3.825, 19.376], [-2.19, 5.743, 19.954], [1.703, 2.574, 20.016], [0.228, 9.217, 19.852], [2.003, 4.895, 20.016], [-0.132, 1.196, 20.409], [-0.089, 6.592, 20.468], [-1.836, 4.29, 21.85], [2.757, 1.588, 21.92], [0.667, 3.298, 22.148], [-2.313, 6.945, 22.14], [0.201, -0.136, 22.363], [0.947, 5.6, 22.362], [0.166, 7.976, 22.917], [3.153, 4.335, 22.908], [-0.578, 5.546, 24.204], [1.024, 1.115, 24.209]]}}], "notes_on_the_results": {"notes": ["the search could add or remove atoms at the chemical potentials given, as if from a reservoir, and the interface energy includes what that gained; had the two crystals been their only source, with pure elements left over, the same cells would give 0.75 J/m², or less if those elements reacted in turn"]}, "run_times": ["structure search with the learned potential PET-MAD, 2 runs (156 to 160 atoms): 641 to 749 s each on 16 vCPUs (AMD EPYC).", "r²SCAN relaxation in our DFT code, 2 runs (156 to 160 atoms): 220 to 379 s each on 16 vCPUs (Intel Xeon).", "r²SCAN single point in our DFT code (156 atoms): 1,378 s on 16 vCPUs (Intel Xeon).", "r²SCAN single point in our DFT code (160 atoms): 412 s on 16 vCPUs (Intel Xeon)."]}